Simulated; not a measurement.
{"formula": "RbNdSe2", "space_group": "R-3m", "property": "electronic permittivity and Born charges", "method": {"name": "HSE06 perturbation theory, with the ions held, on the structure from r²SCAN+rVV10", "program": "our DFT code", "known_error": "In our tests of HSE06 on 19 crystals without moments, the electronic permittivity was typically 2% from the measured one, and at worst 35% too low, but no tested crystal had 4f in the core."}, "notes": ["The indices and the reflectance, at normal incidence, hold well below the gap and above the vibrations, and the polarisability is by Clausius and Mossotti's relation. A single permittivity is a mean over directions, and the single index and the reflectance follow from the mean electronic permittivity. The principal indices are listed lowest first, and the birefringence is their spread.", "Tensors have x along a and y in the plane of a and b, and a Born tensor is that of the atom at its site's listed position, with a row for each direction of the field.", "The structure's stability wasn't tested in HSE06.", "The remaining notes are on the crystal's structure and ground state.", "Nd is calculated as trivalent, with its 4f electrons held in the core, so their moment and levels are left out. Its PAW file is pslibrary's, regenerated with an added f projector that was set by agreement with VASP.", "The gap in r²SCAN+rVV10 is usually too narrow, but the 4f levels that are left out, above all Pr's and Tb's, can really lie inside a wide gap, and make the real one narrower still."], "caution": "Some of these results are doubtful; see the notes after them.", "structure": {"cell": {"a": 4.335, "c": 23.738}, "sites": [["Rb", "3a", 0, 0, 0], ["Nd", "3b", 0, 0, 0.5], ["Se", "6c", 0, 0, 0.2346]], "relaxed_in": "r²SCAN+rVV10", "starting_structure": "a measured one from the Crystallography Open Database"}, "values": {"electronic_permittivity": 4.87, "refractive_index": 2.21, "principal_refractive_indices": [2.027, 2.293, 2.293], "birefringence": 0.266, "reflectance_below_the_gap": 0.142, "electronic_polarisability_Å3_per_formula_unit": 17.3, "electronic_permittivity_tensor": [[5.26, 0, 0], [0, 5.26, 0], [0, 0, 4.11]], "born_charges_e": [{"site": "Rb", "mean": 1.29, "tensor": [[1.03, 0, 0], [0, 1.03, 0], [0, 0, 1.82]]}, {"site": "Nd", "mean": 3.6, "tensor": [[4.45, 0, 0], [0, 4.45, 0], [0, 0, 1.92]]}, {"site": "Se", "mean": -2.45, "tensor": [[-2.74, 0, 0], [0, -2.74, 0], [0, 0, -1.87]]}]}, "ground_state": {"method": "r²SCAN+rVV10", "program": "our DFT code", "energy_above_hull_meV_per_atom": 0, "magnetic_order_without_4f_moments": "none"}, "notes_on_the_results": {"notes": ["The field's k-mesh was a little too coarse. So HSE06's response is corrected by two thirds of the change that r²SCAN shows from that mesh to a converged one, since HSE06's electronic permittivity changed by about that share in our tests. Uncorrected, the mean electronic permittivity is 4.75."]}, "run_times": {"this_property": ["Our DFT code, HSE06 single point (4 atoms, 32 k-points): 10 s on 16 vCPUs (AMD EPYC).", "Our DFT code, HSE06 DFPT permittivity and Born charges with their ground state (4 atoms, 32 k-points): 3.4 min on 16 vCPUs (AMD EPYC).", "Our DFT code, r²SCAN DFPT permittivity and Born charges with their ground state, 2 runs (4 atoms): 22 s (32 k-points) and 2.0 min (108 k-points, 256-point k-mesh for the field's response in a reduced basis, 400-point k-mesh for the sum of the electric susceptibility) on 4 vCPUs (AMD EPYC).", "Together these used 67 vCPU-minutes."]}}